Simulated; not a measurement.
{"material": "amorphous SiO₂/largely crystalline HfO₂ with an oxide layer of 50% Ce and 50% Gd", "family": "dipole layers between amorphous silica and largely crystalline hafnia", "design": {"dopant": "Ce", "codopant": "Gd", "share": 50}, "added_cations_1e14_per_cm2": {"Ce": 3.63, "Gd": 3.63}, "method": "Learned potentials made this structure. NEP89 quenched the two films, and PET-MAD relaxed them, and then, with every mass set to 25 u, melted the middle of the stack at 5000 K, held it at 3200 K for 4.5 ps, cooled it to 1400 K in 9 ps and then to 100 K, and relaxed it. r²SCAN in VASP at 420 eV (PAW, Γ point, dipole correction) then relaxed it for up to 12 steps, towards 0.12 eV/Å. Atoms tagged 0 stayed where the potentials put them, and those tagged 2 moved as one body. A threshold shift is the vacuum step of a blank, which is the same stack with a layer of HfO₂, less this stack's. The learned potential is poor for open 4f shells, so it melted Y in place of Gd, and only the DFT relaxation tells the two apart. There Gd is trivalent, with its 4f electrons held in the core, so their levels are left out of the gap. Our DFT code has no PAW file of Eu, Gd or Yb with 4f in the core, so VASP calculated these cells. The undoped ones are our DFT code's.", "check_against_measurements": "This method missed its check: for six elements, differences between mean shifts were 0.32 V off, where 0.25 was allowed and predicting no change gives 0.44. That supports a large change's direction, and not its size. The other quantities are unchecked. No measured shift was compared for Ce. Measured with Gd alone, in other stacks: about −0.35 V from a cap of unknown dose, though +0.11 V without the gate's silicon overlayer (Caraveo-Frescas et al., Applied Physics Letters, 2012).", "limits": "There is no silicon channel, gate metal or fixed charge, and the layer was put at the interface by hand. The potentials have no explicit long-range electrostatics. PET-MAD's energies favour large dipoles more than r²SCAN's do, so it probably exaggerates differences between layers. The slab's free faces can set its gap. The melt's height is fixed by an assumed volume for each oxide, which the added thickness mostly repeats.", "note": "This is one small glass. Its step scatters from glass to glass by 0.6 to 1.2 V, depending on the layer, so only the mean of many is a prediction. A state's shares are of its weight inside VASP's PAW spheres, and another division would give other shares.", "zero_of_the_shifts": "The blank only adds HfO₂ to HfO₂, which should shift nothing, yet its vacuum step lies 0.26 ± 0.05 V from that of the stack with no layer, for an unknown cause. So the zero of these shifts is unsure by about that much, and those from the blank were mostly more negative than the measured ones.", "threshold_shift_of_all_cells_V": {"mean": -0.372, "standard_error": 0.061, "cells": 125, "mean_from_the_stack_with_no_layer": -0.116}, "r2SCAN": {"vacuum_step_hafnia_less_silica_eV": -0.411, "slab_gap_eV": 1.241, "highest_filled_state_shares": {"O": 0.93, "Si": 0.0, "Hf": 0.07, "Gd": 0.0, "Ce": 0.0}, "lowest_empty_state_shares": {"O": 0.01, "Si": 0.0, "Hf": 0.0, "Gd": 0.0, "Ce": 0.99}, "threshold_shift_V": -1.234, "largest_force_left_eV_per_angstrom": 0.216, "dopants": {"Ce": {"effective_coordination_number": 4.74, "oxygen_bond_angstrom": 2.211, "share_of_its_oxygens_on_Si": 0.3, "share_of_its_oxygens_on_Hf": 0.55}, "Gd": {"effective_coordination_number": 5.25, "oxygen_bond_angstrom": 2.265, "share_of_its_oxygens_on_Si": 0.26, "share_of_its_oxygens_on_Hf": 0.63}}, "Si_O_Si_bridges": 43, "oxygens_on_one_Si": 10, "O_O_bonds": 0}, "structure_from_the_learned_potentials": {"cell_angstrom": [10.5, 10.5, 29.0], "elements": "O Si Si O O Si Si O O Si O O Si O O O O O Si O O O O O O O O O Si O O Si O O O Si Si O O O Si O O O Si O O Si O O Si Si Si O Si O O O O Si O O Si Si Si O Si Si O O O O O O Hf O Hf Hf O O O O Hf Hf O Hf O O O O O O Hf Hf O O Hf Hf O O Hf O O Hf Hf O O O O Hf Hf O O Hf O O Hf O O O O O Hf O O Hf O Hf O Hf O O O O Hf O O O Hf O O O O Hf O Gd Ce Gd O Gd O O O O Ce O O O O Gd Ce O O Ce O O", "tags": "0111010000010110100011110101010100000000111101111010001110010101110110011122112221212211122212112211221222211112112111221212121112222212112211211111111111111111111111", "positions_angstrom": [[0.079, 10.281, 7.55], [5.889, 3.423, 13.802], [7.519, 5.899, 10.371], [1.234, 3.576, 9.695], [1.404, 2.57, 7.346], [7.037, 3.348, 8.971], [5.028, 10.358, 6.914], [2.867, 2.865, 5.236], [10.083, 4.404, 7.569], [9.795, 4.608, 5.958], [2.537, 8.238, 8.318], [8.239, 2.695, 9.821], [1.362, 2.436, 5.724], [8.603, 8.72, 11.786], [5.162, 0.511, 10.942], [9.0, 10.304, 5.39], [6.227, 6.725, 10.923], [5.268, 10.115, 8.493], [1.043, 3.939, 8.146], [8.203, 4.44, 5.607], [8.416, 9.446, 9.286], [8.236, 5.047, 11.519], [2.692, 0.115, 9.966], [0.201, 8.534, 9.979], [4.459, 1.349, 6.61], [1.104, 9.837, 11.99], [0.972, 0.906, 5.334], [4.404, 8.571, 10.355], [0.024, 10.211, 5.912], [2.202, 4.607, 11.766], [4.045, 9.175, 6.381], [5.099, 2.173, 10.999], [6.815, 3.069, 7.39], [0.403, 8.743, 5.391], [2.076, 5.134, 7.751], [9.358, 0.05, 8.602], [3.682, 5.298, 7.973], [0.218, 3.483, 5.197], [10.279, 6.094, 5.508], [7.656, 1.917, 5.271], [5.011, 7.586, 11.492], [4.539, 10.377, 16.18], [3.144, 4.29, 16.202], [3.573, 2.628, 11.0], [0.621, 7.326, 6.131], [3.848, 5.332, 9.606], [7.342, 4.099, 13.876], [4.278, 10.089, 9.856], [5.486, 8.5, 12.72], [2.228, 7.192, 5.92], [1.531, 9.251, 13.457], [4.264, 2.882, 6.082], [7.805, 0.562, 6.136], [8.265, 0.832, 7.681], [1.213, 0.388, 10.769], [5.677, 2.743, 9.639], [7.007, 4.966, 9.148], [6.435, 10.212, 6.132], [4.238, 3.925, 7.339], [2.832, 5.798, 10.803], [4.31, 6.599, 7.219], [1.605, 6.527, 10.07], [3.308, 7.849, 6.929], [2.061, 3.148, 11.031], [1.151, 7.67, 9.004], [10.358, 0.621, 9.849], [7.058, 3.302, 5.819], [9.094, 8.369, 10.321], [3.716, 6.643, 11.879], [5.545, 3.432, 5.202], [0.199, 7.421, 7.716], [5.868, 2.353, 15.02], [9.694, 7.275, 20.111], [2.208, 7.397, 16.741], [4.251, 3.784, 22.277], [0.369, 3.787, 23.751], [6.009, 5.549, 19.701], [3.267, 7.071, 18.475], [5.666, 5.539, 21.794], [3.136, 5.534, 21.989], [2.81, 0.283, 23.8], [2.242, 2.512, 18.023], [6.914, 2.033, 23.377], [1.202, 3.536, 16.522], [8.388, 5.535, 21.989], [6.915, 9.033, 23.377], [0.441, 9.762, 14.571], [7.731, 2.019, 18.321], [0.806, 5.268, 15.299], [8.06, 7.283, 23.801], [5.62, 3.787, 23.749], [5.663, 2.037, 21.792], [8.439, 0.091, 18.4], [1.666, 9.032, 23.379], [4.266, 8.83, 18.277], [1.687, 10.034, 18.657], [1.665, 5.533, 23.38], [4.252, 7.285, 22.278], [7.335, 5.276, 17.971], [9.786, 8.952, 17.898], [1.665, 2.034, 23.377], [0.369, 0.287, 23.75], [8.364, 0.587, 16.295], [9.502, 3.784, 22.277], [9.501, 7.286, 22.277], [0.368, 7.289, 23.753], [0.414, 2.038, 21.794], [6.949, 7.335, 19.7], [9.657, 0.091, 20.047], [0.535, 5.662, 19.691], [3.773, 3.825, 18.141], [3.138, 9.033, 21.989], [7.004, 0.197, 19.918], [8.636, 3.871, 18.498], [8.06, 0.283, 23.8], [2.228, 5.09, 18.724], [6.338, 0.842, 16.112], [4.557, 3.737, 20.046], [2.81, 7.281, 23.802], [3.137, 2.036, 21.988], [4.729, 5.66, 18.105], [8.387, 9.035, 21.989], [4.629, 9.069, 14.602], [2.811, 3.783, 23.803], [9.863, 3.978, 20.065], [9.501, 0.285, 22.276], [6.988, 9.286, 17.863], [6.1, 2.03, 19.745], [5.976, 2.519, 12.33], [4.25, 0.285, 22.276], [5.618, 0.288, 23.75], [0.416, 5.539, 21.795], [8.387, 2.035, 21.987], [5.618, 7.288, 23.753], [5.761, 9.019, 19.636], [0.415, 9.038, 21.793], [4.481, 0.376, 20.044], [9.977, 5.633, 18.004], [6.916, 5.533, 23.379], [5.666, 9.037, 21.794], [4.49, 7.191, 20.204], [7.113, 3.808, 20.008], [8.061, 3.783, 23.802], [0.361, 8.993, 19.691], [8.625, 6.924, 9.793], [9.045, 4.82, 15.068], [3.322, 0.442, 18.047], [7.131, 10.095, 12.432], [1.268, 2.009, 15.451], [8.314, 7.25, 17.99], [1.724, 7.422, 19.702], [4.38, 7.18, 15.028], [6.424, 10.106, 14.502], [1.232, 1.869, 11.566], [8.758, 3.026, 11.99], [9.903, 3.318, 13.675], [5.083, 2.094, 17.9], [9.588, 3.35, 16.657], [3.049, 9.768, 13.706], [9.883, 1.24, 14.811], [0.391, 7.693, 15.842], [8.578, 1.086, 12.938], [8.947, 6.951, 15.735], [3.042, 5.686, 14.507], [4.599, 4.355, 13.708], [1.522, 7.633, 13.758]]}, "structure_after_r2SCAN": {"cell_angstrom": [10.5, 10.5, 29.0], "elements": "O Si Si O O Si Si O O Si O O Si O O O O O Si O O O O O O O O O Si O O Si O O O Si Si O O O Si O O O Si O O Si O O Si Si Si O Si O O O O Si O O Si Si Si O Si Si O O O O O O Hf O Hf Hf O O O O Hf Hf O Hf O O O O O O Hf Hf O O Hf Hf O O Hf O O Hf Hf O O O O Hf Hf O O Hf O O Hf O O O O O Hf O O Hf O Hf O Hf O O O O Hf O O O Hf O O O O Hf O Gd Ce Gd O Gd O O O O Ce O O O O Gd Ce O O Ce O O", "tags": "0111010000010110100011110101010100000000111101111010001110010101110110011122112221212211122212112211221222211112112111221212121112222212112211211111111111111111111111", "positions_angstrom": [[0.079, 10.281, 7.55], [5.93, 3.543, 13.686], [7.523, 5.968, 10.285], [1.191, 3.594, 9.702], [1.404, 2.57, 7.346], [7.03, 3.382, 8.954], [5.028, 10.358, 6.914], [2.867, 2.865, 5.236], [10.083, 4.404, 7.569], [9.795, 4.608, 5.958], [2.537, 8.238, 8.318], [8.244, 2.714, 9.765], [1.362, 2.436, 5.724], [8.645, 8.659, 11.811], [5.145, 0.557, 10.904], [9.0, 10.304, 5.39], [6.219, 6.776, 10.826], [5.268, 10.115, 8.493], [1.043, 3.939, 8.146], [8.203, 4.44, 5.607], [8.397, 9.524, 9.377], [8.303, 5.158, 11.416], [2.687, 0.17, 9.904], [0.198, 8.566, 9.948], [4.459, 1.349, 6.61], [1.163, 9.856, 11.933], [0.972, 0.906, 5.334], [4.36, 8.61, 10.341], [0.024, 10.211, 5.912], [2.194, 4.638, 11.758], [4.045, 9.175, 6.381], [5.076, 2.214, 10.967], [6.815, 3.069, 7.39], [0.403, 8.743, 5.391], [2.076, 5.134, 7.751], [9.358, 0.05, 8.602], [3.682, 5.298, 7.973], [0.218, 3.483, 5.197], [10.279, 6.094, 5.508], [7.656, 1.917, 5.271], [5.023, 7.627, 11.447], [4.637, 10.478, 16.065], [3.182, 4.276, 16.024], [3.554, 2.67, 10.953], [0.621, 7.326, 6.131], [3.84, 5.338, 9.603], [7.41, 4.163, 13.708], [4.261, 10.124, 9.837], [5.536, 8.555, 12.643], [2.228, 7.192, 5.92], [1.624, 9.294, 13.394], [4.264, 2.882, 6.082], [7.805, 0.562, 6.136], [8.265, 0.832, 7.681], [1.226, 0.428, 10.73], [5.671, 2.788, 9.618], [7.005, 4.999, 9.094], [6.435, 10.212, 6.132], [4.238, 3.925, 7.339], [2.841, 5.824, 10.806], [4.31, 6.599, 7.219], [1.605, 6.551, 10.081], [3.308, 7.849, 6.929], [2.046, 3.179, 11.031], [1.151, 7.678, 9.003], [10.374, 0.656, 9.818], [7.058, 3.302, 5.819], [9.106, 8.377, 10.326], [3.741, 6.677, 11.858], [5.545, 3.432, 5.202], [0.199, 7.421, 7.716], [5.894, 2.533, 14.954], [9.694, 7.278, 19.839], [2.335, 7.264, 16.46], [4.25, 3.78, 22.013], [0.368, 3.783, 23.487], [6.009, 5.513, 19.469], [3.29, 7.07, 18.258], [5.665, 5.535, 21.53], [3.136, 5.53, 21.725], [2.81, 0.279, 23.535], [2.232, 2.492, 17.805], [6.914, 2.029, 23.113], [1.251, 3.539, 16.291], [8.387, 5.53, 21.725], [6.914, 9.028, 23.113], [0.545, 9.792, 14.525], [7.618, 1.992, 17.988], [0.848, 5.31, 15.159], [8.059, 7.278, 23.537], [5.619, 3.783, 23.485], [5.663, 2.033, 21.528], [8.432, 0.069, 18.166], [1.665, 9.028, 23.114], [4.258, 8.826, 18.064], [1.645, 9.895, 18.218], [1.664, 5.529, 23.115], [4.251, 7.28, 22.014], [7.338, 5.216, 17.691], [9.775, 8.94, 17.666], [1.664, 2.029, 23.113], [0.369, 0.283, 23.486], [8.386, 0.564, 16.119], [9.502, 3.78, 22.013], [9.501, 7.282, 22.013], [0.368, 7.284, 23.489], [0.414, 2.034, 21.529], [6.917, 7.287, 19.494], [9.687, 0.104, 19.773], [0.51, 5.649, 19.435], [3.755, 3.824, 17.952], [3.137, 9.029, 21.725], [7.003, 0.208, 19.677], [8.618, 3.823, 18.251], [8.06, 0.279, 23.536], [2.217, 5.072, 18.52], [6.376, 1.029, 16.026], [4.566, 3.737, 19.825], [2.809, 7.277, 23.538], [3.136, 2.032, 21.724], [4.724, 5.634, 17.886], [8.386, 9.03, 21.725], [4.759, 9.191, 14.499], [2.81, 3.779, 23.538], [9.844, 3.971, 19.802], [9.5, 0.281, 22.012], [7.0, 9.241, 17.683], [6.083, 2.017, 19.517], [5.956, 2.577, 12.276], [4.25, 0.281, 22.012], [5.618, 0.284, 23.486], [0.415, 5.534, 21.53], [8.386, 2.031, 21.723], [5.618, 7.283, 23.488], [5.772, 9.005, 19.408], [0.415, 9.033, 21.529], [4.477, 0.366, 19.8], [9.963, 5.585, 17.732], [6.915, 5.529, 23.114], [5.665, 9.033, 21.53], [4.477, 7.176, 19.956], [7.121, 3.776, 19.748], [8.06, 3.779, 23.537], [0.363, 8.983, 19.435], [8.602, 6.999, 9.664], [9.061, 4.886, 15.001], [3.311, 0.438, 17.843], [7.184, 10.183, 12.275], [1.36, 2.053, 15.188], [8.273, 7.25, 17.774], [1.69, 7.409, 19.392], [4.556, 7.316, 14.965], [6.464, 10.317, 14.344], [1.232, 1.89, 11.561], [8.85, 3.138, 11.877], [9.976, 3.422, 13.56], [5.04, 2.112, 17.7], [9.655, 3.249, 16.471], [3.129, 9.833, 13.649], [9.904, 1.284, 14.662], [0.424, 7.756, 15.732], [8.681, 1.156, 12.754], [8.994, 7.074, 15.503], [3.136, 5.842, 14.498], [4.679, 4.528, 13.593], [1.608, 7.676, 13.666]]}, "run_times": ["melt and quench of 2 cells with the learned potential PET-MAD, 64 runs (166 atoms): 2,301 to 6,951 s each on 4 vCPUs (AMD EPYC, Intel Xeon).", "r²SCAN relaxation in VASP, 128 runs (166 atoms): 1,410 to 22,341 s each on 16 vCPUs (AMD EPYC, Intel Xeon).", "HSE06 single point in VASP, 4 runs (166 atoms): 1,555 to 2,785 s each on 16 vCPUs (AMD EPYC, Intel Xeon)."]}